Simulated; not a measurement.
{"formula": "Hf2MnZn", "space_group": "P4/mmm", "property": "surface energy and work function", "of": {"face": "(1 0 2)", "termination": "Hf, with MnZn at 0.08 Å beneath it as cut"}, "method": {"name": "r²SCAN on a slab", "program": "dft", "known_error": "In our r²SCAN tests, work functions were 0.2 eV too low on average and up to 0.7 (37 faces of 16 crystals), and five elements' mean surface energies within 21% of measurement; compounds' are untested."}, "notes": ["The slab has no spin, so any moment that Mn would take up at the face is left out.", "The surface stress is rough: in our test on one face of a metal, it went from 0.8 to 1.9 N/m with the mesh and the thickness.", "The slab is bare and stoichiometric. A learned potential (PET-OMat) chose its cut and starting positions, from which r²SCAN relaxed it. A reconstruction may have been missed, and no other thickness was tried.", "The values leave out spin–orbit coupling."], "caution": "The crystal's structure or ground state is in some doubt; see the notes after the results.", "values": {"surface_energy_J_per_m2": 2.13, "work_function_eV": 4.15, "tensile_surface_stress_averaged_over_directions_N_per_m": 2.7, "outer_atoms_move_out_from_slab_middle_A": {"Hf": 0.12}}, "structure": {"cell": {"a": 3.211, "c": 6.497}, "sites": [["Hf", "2g", 0, 0, 0.2318], ["Mn", "1c", 0.5, 0.5, 0], ["Zn", "1d", 0.5, 0.5, 0.5]], "relaxed_in": "r²SCAN", "starting_structure": "a calculated one from the Open Quantum Materials Database", "slab": {"atoms": 28, "thickness_A": 16.0, "surface_cell": {"a": 3.21, "b": 9.14, "gamma": 90.0}}}, "ground_state": {"method": "r²SCAN", "program": "dft", "energy_above_hull_meV_per_atom": 50, "magnetic_order": "none"}, "notes_on_the_results": {"notes": ["The cut breaks 13.6 Hf–Hf (3.01 to 3.49 Å), 13.6 Hf–Mn (2.72 Å), 13.6 Hf–Zn (2.86 Å), 6.8 Mn–Zn (3.25 Å) and 3.4 Zn–Zn (3.21 Å) bonds per nm², for the two new faces together.", "The remaining notes are on the crystal's structure and ground state.", "Learned potentials relaxed some other structures of this formula and put them higher, and DFT didn't calculate them, so one may still be lower."]}, "run_times": {"this_property": ["The learned potential PET-OMat, first guess at the structure, which DFT may not use (4 atoms): 13 s on 4 vCPUs (AMD EPYC).", "The learned potential PET-OMat, screening and relaxations of candidate slabs, 3 runs (at most 112 atoms): from 34 s (1 face) to 2.2 min (14 faces) on 16 vCPUs (AMD EPYC), summing to 3.5 min.", "r²SCAN relaxation in a fixed cell (8 atoms, 144 k-points, cell with vacuum, 5 steps): 39 s on 4 vCPUs (Intel Xeon).", "r²SCAN relaxation in a fixed cell, 2 runs (cell with vacuum): 52 s (28 atoms, 48 k-points, 4 steps) and 63 s (20 atoms, 72 k-points, 5 steps) on 16 vCPUs (AMD EPYC).", "r²SCAN single point, 4 runs: from 23 s (4 atoms, 2,890 k-points) to 58 s (4 atoms, 2,958 k-points) on 4 vCPUs (Intel Xeon), summing to 2.9 min.", "r²SCAN single point, 2 runs (cell with vacuum): 55 s (20 atoms, 153 k-points) and 65 s (28 atoms, 102 k-points) on 16 vCPUs.", "Together these used 2.2 vCPU-hours.", "These runs were for 3 cuts of its faces together."]}}